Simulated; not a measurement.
{"formula": "In6S7", "space_group": "P2_1/m", "property": "relaxed structure and ground state", "method": {"name": "RPBE", "program": "dft", "in_general": "The crystal is relaxed with density functional theory in a plane-wave PAW code, using RPBE, a GGA functional, with spin. DFT starts from a learned potential's guess (PET-MAD or PET-OMat) where that lies near the starting structure, and from the starting structure too where the guess goes far. A few collinear magnetic orders are tried wherever a moment survives, and the relaxation keeps the starting symmetry unless such an order lowers it. All this is at 0 K, for perfectly ordered crystals, without zero-point energy, spin–orbit coupling, a Hubbard U or long-range dispersion forces."}, "structure": {"cell": {"a": 9.399, "b": 3.992, "c": 18.062, "beta": 102.55}, "sites": [["In", "2e", 0.0242, 0.25, 0.0993], ["In", "2e", 0.0864, 0.25, 0.6274], ["In", "2e", 0.3295, 0.25, 0.9685], ["In", "2e", 0.4916, 0.25, 0.7802], ["In", "2e", 0.6408, 0.25, 0.4525], ["In", "2e", 0.824, 0.25, 0.684], ["S", "2e", 0.1149, 0.25, 0.8552], ["S", "2e", 0.1731, 0.25, 0.5023], ["S", "2e", 0.2253, 0.25, 0.2326], ["S", "2e", 0.5358, 0.25, 0.0871], ["S", "2e", 0.5641, 0.25, 0.588], ["S", "2e", 0.7383, 0.25, 0.3231], ["S", "2e", 0.8311, 0.25, 0.9657]], "relaxed_in": "RPBE", "starting_structure": "a measured one from the Crystallography Open Database", "before_relaxation": {"space_group": "P2_1/m", "cell": {"a": 9.09, "b": 3.887, "c": 17.192, "beta": 101.95}, "sites": [["In", "2e", 0.0213, 0.25, 0.1044], ["In", "2e", 0.0662, 0.25, 0.6214], ["In", "2e", 0.3281, 0.25, 0.9682], ["In", "2e", 0.4704, 0.25, 0.7747], ["In", "2e", 0.6447, 0.25, 0.4535], ["In", "2e", 0.8181, 0.25, 0.6889], ["S", "2e", 0.1174, 0.25, 0.8461], ["S", "2e", 0.1654, 0.25, 0.4947], ["S", "2e", 0.2403, 0.25, 0.2283], ["S", "2e", 0.5359, 0.25, 0.0895], ["S", "2e", 0.5562, 0.25, 0.5906], ["S", "2e", 0.7563, 0.25, 0.3257], ["S", "2e", 0.8311, 0.25, 0.9675]]}}, "values": {"volume_Å3_per_atom": 25.44, "density_g_per_cm3": 4.58, "formation_energy_eV_per_atom": -0.468, "band_gap_eV": 0.63, "least_direct_gap_eV": 0.63, "magnetic_order": "none"}, "measured": ["Measured at an unlisted temperature: a = 9.090 Å, b = 3.887 Å, c = 17.192 Å and β = 101.95° (Hogg and Duffin, Acta Crystallographica 23, 111, 1967; COD 2310405). The relaxed volume is 11.3% larger. In the measured cell, the relaxed fractional coordinates put every atom within 0.20 Å of its measured place."], "notes_on_the_results": {"notes": ["Relaxed In₆S₇: space group P2_1/m, 26 atoms in the primitive cell, 25.44 Å³ per atom, 4.58 g/cm³", "Neighbours: In1, In3 and In5 have 6 S at 2.54 to 2.91 Å [InS₆ octahedron, uneven bonds, angles 85 to 100°]. In2 and In6 have 3 S at 2.56 to 2.67 Å and 1 In at 2.87 Å [InS₃, with angles of 90, 97, 99 and 100°]. In4 has 7 S at 3.17 to 3.68 Å [2 more S at 4.06 to 4.09 Å]. S1 has 3 In (1 at 2.54 and 2 at 2.61 Å). S2 has 3 In (1 at 2.56 and 2 at 2.66 Å). S3 has 5 In (2 at 2.60, 1 at 2.72 and 2 at 3.37 Å). S4 and S6 have 5 In (3 at 2.56 to 2.69 and 2 at 3.17 to 3.22 Å). S5 has 5 In (4 at 2.67 to 2.76 and 1 at 3.68 Å). S7 has 5 In (1 at 2.69, 2 at 2.81 and 2 at 2.91 Å).", "Formation energy: −0.468 eV per atom, from tetragonal In (space group I4/mmm) and orthorhombic S₈ (space group Fddd).", "Magnetism: no moments survive from a start with parallel spins.", "Band gap (RPBE): 0.63 eV, direct, at the zone-boundary point k = (0, 0, 0.5). Here k is in the reciprocal axes of the conventional cell."]}, "run_times": {"this_calculation": ["The learned potential PET-MAD, first guess at the structure, which DFT may not use (26 atoms): 12 s on 4 vCPUs (Intel Xeon).", "RPBE single point (26 atoms, 16 k-points, spin-polarised): 35 s on 4 vCPUs (AMD EPYC).", "RPBE relaxation, 2 runs (26 atoms): 15 s (60 k-points, 2 steps) and 19 s (36 k-points, 10 steps) on 16 vCPUs.", "RPBE single point with band energies, 3 runs (26 atoms, 42 k-points): from 11 s (bands at 18 k-points) to 24 s (bands at 86 k-points) on 16 vCPUs (Intel Xeon), summing to 46 s.", "Together these used 24 vCPU-minutes."]}}